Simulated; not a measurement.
{"formula": "K3Mg2PaS6", "space_group": "C2/m", "property": "band gap", "method": {"name": "HSE06, without phonons or spin–orbit coupling, but for the values that name the coupling", "program": "dft", "known_error": "In our three tests on gaps that end in an empty f level, HSE06 without spin–orbit coupling lay 0 to 1.1 eV above the measured optical gap."}, "notes": ["HSE06's band edges were sought on its k-mesh, at points where the ground state's bands lie at or near their edges, and where its own levels pointed to a narrower gap. So a place that symmetry doesn't fix is usually taken from those bands, and is only rough.", "The change that spin–orbit coupling makes to the gap is from HSE06 made self-consistent with it.", "Coordinates of k are in the reciprocal axes of the conventional cell.", "The remaining notes are on the crystal's structure and ground state.", "Few compounds of Pa have been made, so a missing competing phase is likelier than usual."], "values": {"band_gap_eV": 3.42, "gap_type": "indirect", "valence_top_at": "near k = (0.66, 0, −0.07)", "conduction_bottom_at": "zone-boundary point k = (0, 1, 0.5)", "least_direct_gap_eV": 3.46, "least_direct_gap_at": "near k = (0.66, 0, −0.12)", "band_gap_with_spin_orbit_eV": 3.29, "gap_type_with_spin_orbit": "direct, or nearly so", "least_direct_gap_with_spin_orbit_eV": 3.29}, "structure": {"cell": {"a": 6.75, "b": 11.696, "c": 7.643, "beta": 107.05}, "sites": [["K", "2a", 0, 0, 0], ["K", "4g", 0, 0.3304, 0], ["Mg", "4h", 0, 0.1663, 0.5], ["Pa", "2d", 0, 0.5, 0.5], ["S", "4i", 0.2339, 0, 0.6972], ["S", "8j", 0.2316, 0.334, 0.6961]], "relaxed_in": "r²SCAN", "starting_structure": "a calculated one from the Alexandria database"}, "ground_state": {"method": "r²SCAN", "program": "dft", "energy_above_hull_meV_per_atom": 12, "band_gap_eV": 2.34, "band_gap_with_spin_orbit_eV": 2.22, "magnetic_order": "none"}, "run_times": {"this_property": ["HSE06 single point with band energies, 2 runs (12 atoms): 48 s (18 k-points, bands at 3 k-points) and 2.4 min (36 k-points, bands at 7 k-points) on 16 vCPUs (Intel Xeon).", "HSE06+SOC single point with band energies (12 atoms, 18 k-points, bands at 3 k-points): 3.9 min on 16 vCPUs (AMD EPYC).", "Together these used 1.9 vCPU-hours."]}}